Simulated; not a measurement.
{"formula": "SiS2", "space_group": "I-42d", "property": "relaxed structure and formation energy", "method": {"name": "r²SCAN", "program": "dft", "known_error": "On compounds other than oxides and halides in our tests, it missed measured formation enthalpies by 0.06 eV per atom and volumes by 1.6% on average. Its competing phases and elements may have used one too. Put on one zero, their energies agreed within 0.13 meV per atom in nine of ten, but about one magnetic run in fifty ended in another state."}, "notes": ["A learned potential took the relaxation's first steps, and DFT finished it. No distortion of lower symmetry was looked for, except any that an order of spins or orbitals brings, so the crystal may be unstable against one.", "The hull is built from a list of measured and predicted phases of these elements, in the same method. Most of those were relaxed by a learned potential and then loosely by DFT, which in a few left the potential's cell as it was.", "The measured crystal that matches it was made under high pressure, and may be only metastable at normal pressure.", "The formation energy is relative to diamond Si and orthorhombic S₈.", "A real form can lie above another if it is made at high pressure or temperature. DFT can also misrank two forms, as r²SCAN puts rutile above anatase, and hcp Co above bcc.", "The gap in r²SCAN is typically 20 to 30% too narrow, by our tests."], "values": {"formation_energy_eV_per_atom": -0.739, "energy_above_hull_meV_per_atom": 22, "cohesive_energy_eV_per_atom": 4.26, "band_gap_eV": 3.53, "gap_is_direct": false, "least_direct_gap_eV": 3.7, "density_g_per_cm3": 2.28, "volume_Å3_per_atom": 22.36, "magnetic_order": "none", "dimensions_of_bonding": 3, "is_polar": false, "nearest_neighbours_Å": {"Si–S": 2.14}, "neighbours": {"Si": "4 S at 2.14 Å [SiS₄ tetrahedron, angles 105 to 119°]", "S": "2 Si at 2.14 Å (111° apart)"}, "shortest_distances_of_other_pairs_Å": {"Si–Si": 3.53}, "lowest_mixture_of_other_formulas": [{"formula": "SiS", "space_group": "Pmna", "share_of_atoms": 0.667, "formation_energy_eV_per_atom": -0.478, "structure_is_from": "the Materials Project"}, {"formula": "S", "share_of_atoms": 0.333}], "energy_above_that_mixture_meV_per_atom": -420}, "measured": ["Measured at an unlisted temperature: a = 5.420 Å and c = 8.718 Å (Science 149, 535, 1965; COD 1528804). That crystal was made under high pressure. The relaxed volume is 4.8% larger. In the measured cell, the relaxed fractional coordinates put every atom within 0.06 Å of its measured place.", "Measured on SiS2 (Ibam): cohesive energy 4.21 eV per atom (heats of formation).", "Measured on SiS2 (Ibam): density 2020 kg/m³ (298 K).", "Measured on SiS2 (orthorhombic, Ibam): density 2.02 g/cm³.", "Measured on SiS2 (Ibam): formation enthalpy -250.6 kJ/mol (298 K).", "Measured on SiS2 (Ibam): formation enthalpy -0.8658 eV/atom (298 K).", "Measured: volume 21.34 Å³/atom (diffraction)."], "structure": {"cell": {"a": 5.553, "c": 8.7}, "sites": [["Si", "4a", 0, 0, 0], ["S", "8d", 0.2177, 0.25, 0.125]], "relaxed_in": "r²SCAN", "before_relaxation": {"source": "a measured one from the Crystallography Open Database", "space_group": "I-42d", "cell": {"a": 5.42, "c": 8.718}, "sites": [["Si", "4a", 0, 0, 0], ["S", "8d", 0.2272, 0.25, 0.125]]}}, "notes_on_the_results": {"notes": ["Through its 4 S, Si shares corners with 4 Si (Si–S–Si 111°).", "The crystal lies 22 meV per atom above another structure of this formula, one built by analogy with a form of GeS₂, in space group P2_1/c, whose strongest bonds, judged by their lengths, form layers. That structure has a formation energy of −0.761 eV per atom and 26.4 Å³ per atom, and is listed with 48 atoms in its primitive cell. On its own mesh of k-points, that structure's gap is 3.4 eV in r²SCAN.", "The relaxed crystal is itself among the listed phases, one from the Materials Project, and the Materials Project or the COD lists a sample in its space group.", "No moments survive from a start with parallel spins.", "The band gap is indirect, from a point near k = (0.68, 0, 0) to Γ. The least direct gap lies at Γ. Here k is in the reciprocal axes of the conventional cell."]}, "run_times": {"relaxation_and_ground_state": ["r²SCAN single point, 2 runs (6 atoms): 6 s (75 k-points, spin-polarised) and 6 s (7×7×7 k-mesh) on 4 vCPUs (AMD EPYC).", "r²SCAN relaxation (6 atoms, 75 k-points, 4 steps): 6 s on 4 vCPUs (AMD EPYC).", "r²SCAN single point with band energies, 3 runs (6 atoms, 75 k-points): from 6 s (bands at 17 k-points) to 9 s (bands at 62 k-points) on 4 vCPUs (AMD EPYC), summing to 21 s.", "Together these used 2.6 vCPU-minutes."]}}